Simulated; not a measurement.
{"formula": "AcGaAlH", "space_group": "P3m1", "property": "spin–orbit splittings at the band edges", "method": {"name": "r²SCAN with spin–orbit coupling", "program": "dft", "known_error": "In our tests on 11 semiconductors with no atom heavier than tellurium, r²SCAN's split-off energies were typically 5% under the measured ones (in Carrier and Wei, arXiv:cond-mat/0403409), while its gaps are usually too narrow, and its spin splittings have had only one test against measurement (Sakano et al., arXiv:1205.3005)."}, "notes": ["The bands, and so the gap, were made self-consistent with spin–orbit coupling, with no atom moved."], "caution": "Some of these results are doubtful; see the notes after them.", "values": {"r²SCAN_gap_without_the_coupling_eV": 0.17, "r²SCAN_gap_with_the_coupling_eV": 0.11, "valence_top_at": "A", "conduction_bottom_at": "K", "valence_spin_splitting_meV": 1, "valence_spin_splitting_coefficient_α_eV_Å": 0.14, "conduction_spin_splitting_meV": 50}, "structure": {"cell": {"a": 4.402, "c": 4.746}, "sites": [["Ac", "1a", 0, 0, 0], ["Ga", "1b", "1/3", "2/3", 0.4674], ["Al", "1c", "2/3", "1/3", 0.5178], ["H", "1c", "2/3", "1/3", 0.8989]], "relaxed_in": "r²SCAN", "starting_structure": "a calculated one from the Alexandria database"}, "ground_state": {"method": "r²SCAN", "program": "dft", "energy_above_hull_meV_per_atom": 0, "magnetic_order": "none"}, "notes_on_the_results": {"notes": ["r²SCAN's gap with the coupling, 0.11 eV, is well under HSE06's with spin–orbit coupling, 0.20, which can make the spin splittings many times too large.", "Without the coupling, neither edge is a threefold level that lies clear of the other bands, so no split-off energy is given.", "Spins at the valence edge: the band's two branches lie 1.5 meV apart. The edge lies 0.005 Å⁻¹ from A, where time reversal makes them meet, and under 1 meV higher than the band there. Near A they part by 2αk, with a linear coefficient α of 0.14 eV Å along [0 0 1] and next to nothing across it. The two branches carry next to no spin.", "Spins at the conduction edge: the band's two branches lie 50 meV apart, with their spins along [0 0 1]. The edge is a valley away from the k-points at which time reversal makes them meet, so it has no linear coefficient. Of such points the band comes nearest to the edge at M, 350 meV higher, near which its branches part by 2αk, with α of 0.87 eV Å along [0 1 0], 0.17 roughly along [2 1 −1], and next to nothing at right angles to both.", "The remaining notes are on the crystal's structure and ground state.", "In r²SCAN, a gap as narrow as this crystal's is often half the real one, or less."]}, "run_times": {"this_property": ["r²SCAN+SOC single point with band energies (4 atoms, 180 k-points, with a search for the band edges over many further k-points): 20 s on 16 vCPUs (AMD EPYC)."]}}